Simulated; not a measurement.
{"formula": "SrCuInP2", "space_group": "C2/m", "property": "band gap under pressure", "method": {"name": "r²SCAN, from cells of slightly less and more volume with the shape and atoms relaxed, at 0 K", "program": "dft", "known_error": "In our tests of r²SCAN on nine mostly stiff crystals without moments, the gap's dE/d ln V was on average 1.0 eV from the measured one and its dE/dP 7 meV per GPa, though a soft crystal's error per GPa can be many times that."}, "caution": "Some of these results are doubtful; see the notes after them.", "values": {"gap_slope_with_pressure_meV_per_GPa": -38.2, "gap_slope_with_log_volume_eV": 1.58, "least_direct_gap_slope_with_log_volume_eV": null, "hydrostatic_bulk_modulus_GPa": 41.4}, "structure": {"cell": {"a": 15.069, "b": 4.085, "c": 8.102, "beta": 103.67}, "sites": [["Sr", "4i", 0.2164, 0, 0.2324], ["Cu", "4i", 0.1216, 0, 0.5548], ["In", "4i", 0.4607, 0, 0.2651], ["P", "4i", 0.1346, 0, 0.8498], ["P", "4i", 0.3748, 0, 0.5817]], "relaxed_in": "r²SCAN", "starting_structure": "a calculated one from the Alexandria database"}, "ground_state": {"method": "r²SCAN", "program": "dft", "energy_above_hull_meV_per_atom": 92, "band_gap_eV": 0.5, "magnetic_order": "none"}, "notes_on_the_results": {"notes": ["With 2% less and more volume (steps of 0.02 in ln V), and the shape and atoms relaxed, the pressure changes by +0.84 and −0.82 GPa, which is a bulk modulus of 41.4 GPa. Each 1% of volume changes a by 0.47%, b by 0.19% and c by 0.49%, and the angles too.", "The r²SCAN gap changes by −30 meV when squeezed and by +33 meV when stretched, so dE/d ln V is 1.58 eV and dE/dP is −38.2 meV per GPa.", "The least direct gap changes by −25 meV when squeezed and by −44 meV when stretched. Those make no single slope. The squeezed side alone gives a dE/d ln V of 1.25 eV and the stretched side −2.22, and neither counts as a result.", "The remaining notes are on the crystal's structure and ground state.", "At its size, the gap in r²SCAN is typically 20 to 40% too narrow, by our tests, and can be under half the real one."]}, "run_times": {"this_property": ["r²SCAN relaxation in a fixed cell, 7 runs (10 atoms, 160 k-points): from 10 s (4 steps) to 20 s (5 steps) on 16 vCPUs, summing to 1.8 min.", "r²SCAN single point with band energies, 3 runs (10 atoms, 96 k-points, bands at 29 k-points): 13 to 34 s each on 4 vCPUs, summing to 61 s.", "Together these used 32 vCPU-minutes."]}}